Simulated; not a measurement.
{"formula": "GdCuAl3", "space_group": "I4mm", "property": "electric field gradients and quadrupole couplings", "method": {"name": "r²SCAN", "program": "dft", "known_error": "In our tests on 74 crystals, none a known magnet or with a U, 83 quadrupole couplings lay typically 10% from the measured ones, but small ones can be far off, and in four salts with nearly degenerate d orbitals Fe's Mössbauer splittings were mostly 1.6 to 3 times too large."}, "notes": ["The gradients are for atoms at rest. Vzz is the tensor's principal value of largest size. A coupling is the size of eQVzz/h, for the isotope's tabulated quadrupole moment Q (Stone, IAEA, INDC(NDS)-0833, 2021). A site's number counts its element's sites in the structure's order.", "Spin–orbit coupling is left out, which can move the gradients at and beside Gd. In our tests it moved some heavy elements' by next to nothing, and Bi's in Bi₂Se₃ by over half.", "The gradient at Gd is less sure than the known error says: in our tests on three metals, Gd's was 0.4 to 1.6 times the measured one.", "The gradients are those of the magnetic state, whose order, uneven filling of the orbitals or slight distortion can give a site a gradient or an asymmetry that the structure's symmetry forbids. Where it makes a site's atoms differ, the largest is given. An NQR line leaves out the hyperfine field of that order, which would split it.", "The remaining notes are on the crystal's structure and ground state.", "r²SCAN can choose the wrong magnetic order in a metal."], "caution": "Some of these results are doubtful; see the notes after them.", "structure": {"cell": {"a": 4.148, "c": 10.612}, "sites": [["Gd", "2a", 0, 0, 0], ["Cu", "2a", 0, 0, 0.3716], ["Al", "2a", 0, 0, 0.5925], ["Al", "4b", 0, 0.5, 0.2517]], "relaxed_in": "r²SCAN", "starting_structure": "a calculated one from the Materials Project"}, "values": {"sites": {"Gd": {"Vzz_1e21_V_per_m2": 7.82, "asymmetry": 0.01, "isotope": "155Gd", "quadrupole_coupling_size_MHz": 240, "highest_NQR_line_MHz": 120}, "Cu": {"Vzz_1e21_V_per_m2": 0.75, "asymmetry": 0.02, "Vzz_axis": "along c (towards a neighbouring Al)", "isotope": "63Cu", "quadrupole_coupling_size_MHz": 3.99, "highest_NQR_line_MHz": 2.0}, "Al1": {"Vzz_1e21_V_per_m2": -0.56, "asymmetry": 0.0, "isotope": "27Al", "quadrupole_coupling_size_MHz": 1.99, "highest_NQR_line_MHz": 0.596}, "Al2": {"Vzz_1e21_V_per_m2": 1.53, "asymmetry": 0.53, "isotope": "27Al", "quadrupole_coupling_size_MHz": 5.44, "highest_NQR_line_MHz": 1.56}}}, "ground_state": {"method": "r²SCAN", "program": "dft", "energy_above_hull_meV_per_atom": 0, "magnetic_order": "antiferromagnetic", "kind_of_order_is_decided_in_this_method": false}, "notes_on_the_results": {"notes": ["By Löwdin's projections, Cu's d orbitals hold 9.69 electrons, and dxy + dx²−y² − (dxz + dyz)/2 − dz² is +0.01, with z along the axis of Vzz. These counts move charge from anions to cations, so they compare only between sites with like neighbours, and to about 0.03 electron. A positive imbalance makes Vzz more positive, but uneven p orbitals, which aren't counted, often outweigh it.", "At Gd, Al1 and Al2, a coarser mesh of k-points may change the gradient by up to a quarter, or by 0.04 × 10²¹ V/m² where it is small.", "The remaining notes are on the crystal's structure and ground state.", "The magnetic order is undecided, since the lowest states are too close to rank with confidence."]}, "run_times": {"this_property": ["r²SCAN single point with electric field gradients, 2 runs (10 atoms, spin-polarised): 61 s (1,152 k-points) and 1.8 min (2,304 k-points) on 16 vCPUs (AMD EPYC).", "r²SCAN single point (10 atoms, 576 k-points, spin-polarised): 41 s on 16 vCPUs (AMD EPYC).", "Together these used 55 vCPU-minutes."]}}